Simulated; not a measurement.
{"formula": "CoNi2Cu", "space_group": "R3m", "property": "relaxed structure and formation energy", "method": {"name": "r²SCAN", "program": "dft", "known_error": "On magnetic metals in our tests, it missed measured formation enthalpies by 0.08 eV per atom and volumes by 2% on average. Its competing phases and elements may have used any of our builds. Put on one zero, their energies agreed within 0.13 meV per atom in nine of ten, but about one magnetic run in fifty ended in another state."}, "notes": ["A learned potential took the relaxation's first steps, and DFT finished it. No distortion of lower symmetry was looked for, except any that an order of spins or orbitals brings, so the crystal may be unstable against one.", "The hull is built from a list of measured and predicted phases of these elements, in the same method. Most of those were relaxed by a learned potential and then loosely by DFT, which in a few left the potential's cell as it was.", "In our tests the cohesive energies of 22 transition metals missed by 0.4 eV per atom on average, and a compound carries its elements' errors in proportion.", "The states at the Fermi level are averaged over about 0.1 eV.", "A label such as Ni1 counts that element's sites, in the structure's order.", "The formation energy is relative to ferromagnetic fcc Co (lower in r²SCAN than its usual form), ferromagnetic fcc Ni and fcc Cu.", "r²SCAN puts the magnetic metals Cr, Fe and Co too low in energy beside many of their compounds, so one that has been made can seem unstable, most of all where that element is among its competing phases. In our tests, the formation energies of CoSb, Co₂P, Zr₂Co, HfCo₂, FeGe, FeSi and Cr₃Si lay about 0.1 to 0.2 eV per atom above measured ones, but those of Pt's alloys with Cr or Fe (CrPt₃, FePt, FePt₃ and Fe₃Pt) lay about as far below.", "r²SCAN can give a metal moments that are too large, or that the real one lacks, and can choose the wrong order."], "caution": "Some of these results are doubtful; see the notes after them.", "values": {"formation_energy_eV_per_atom": 0.05, "energy_above_hull_meV_per_atom": 62, "cohesive_energy_eV_per_atom": 4.43, "band_gap_eV": 0.0, "states_at_fermi_level_per_eV_per_atom": 0.9, "unenhanced_sommerfeld_coefficient_mJ_per_K2_per_mol_of_atoms": 2.12, "density_g_per_cm3": 9.23, "volume_Å3_per_atom": 10.79, "magnetic_order": "ferromagnetic", "kind_of_order_is_decided_in_this_method": false, "net_moment_μB_per_formula_unit": 3.14, "dimensions_of_bonding": 3, "is_polar": true, "nearest_neighbours_Å": {"Co–Ni": 2.45, "Cu–Cu": 2.47, "Ni–Ni": 2.47}, "neighbours": {"Co": "3 Ni at 2.45 Å, 6 Co at 2.47 Å and 3 Cu at 2.55 Å [cuboctahedron]", "Ni1": "3 Co at 2.45 Å and 9 Ni at 2.47 Å [cuboctahedron]", "Ni2": "9 Ni at 2.47 Å and 3 Cu at 2.51 Å [cuboctahedron]", "Cu": "6 Cu at 2.47 Å, 3 Ni at 2.51 Å and 3 Co at 2.55 Å [cuboctahedron]"}, "lowest_mixture_of_other_formulas": [{"formula": "CoNi", "space_group": "Pmma", "share_of_atoms": 0.429, "formation_energy_eV_per_atom": -0.024, "structure_is_from": "our own calculations"}, {"formula": "CoNi8", "space_group": "I4/mmm", "share_of_atoms": 0.321, "formation_energy_eV_per_atom": -0.007, "structure_is_from": "Alexandria"}, {"formula": "Cu", "share_of_atoms": 0.25}], "energy_above_that_mixture_meV_per_atom": 62}, "structure": {"cell": {"a": 2.467, "c": 24.568}, "sites": [["Co", "3a", 0, 0, 0], ["Ni", "3a", 0, 0, 0.252], ["Ni", "3a", 0, 0, 0.5032], ["Cu", "3a", 0, 0, 0.7526]], "relaxed_in": "r²SCAN", "before_relaxation": {"source": "a calculated one from the Alexandria database", "space_group": "R3m", "cell": {"a": 2.494, "c": 24.712}, "sites": [["Co", "3a", 0, 0, 0], ["Ni", "3a", 0, 0, 0.2528], ["Ni", "3a", 0, 0, 0.5034], ["Cu", "3a", 0, 0, 0.7525]]}}, "notes_on_the_results": {"notes": ["Another structure of this formula, one from Alexandria in space group R-3m, lies 24 meV per atom below the crystal. That structure has a formation energy of 0.026 eV per atom and 10.8 Å³ per atom, and is listed with 4 atoms in its primitive cell. On its own mesh of k-points, that structure's gap is zero in r²SCAN.", "The magnetic order is undecided, since the lowest states are too close to rank with confidence."]}, "run_times": {"relaxation_and_ground_state": ["The learned potential PET-OMat, first guess at the structure, which DFT may not use (4 atoms): 7 s on 4 vCPUs (Intel Xeon).", "r²SCAN single point, 8 runs: from 9 s (4 atoms, 256 k-points, spin-polarised) to 78 s (8 atoms, 512 k-points, spin-polarised, light settings) on 4 vCPUs (Intel Xeon), summing to 3.7 min.", "r²SCAN single point, 3 runs (spin-polarised): from 36 s (8 atoms, 2,700 k-points) to 46 s (8 atoms, 1,000 k-points) on 16 vCPUs (Intel Xeon), summing to 2.1 min.", "r²SCAN relaxation (4 atoms, 1,024 k-points, spin-polarised, 6 steps): 35 s on 4 vCPUs (Intel Xeon).", "r²SCAN relaxation, 3 runs (spin-polarised): from 21 s (4 atoms, 5,488 k-points, 5 steps) to 40 s (8 atoms, 468 k-points, 8 steps) on 16 vCPUs, summing to 97 s.", "r²SCAN single point, 3 runs (8 atoms, 512 k-points, spin-polarised, light settings): 85 s to 3.2 min each on 16 vCPUs, summing to 7.4 min.", "r²SCAN single point, 3 runs (16 atoms, spin-polarised, light settings): from 4.0 min (256 k-points) to 8.9 min (400 k-points) on 32 vCPUs (Intel Xeon), summing to 18 min.", "r²SCAN single point, with its SCF unconverged, 3 runs (16 atoms, spin-polarised, light settings): from 4.6 min (400 k-points) to 13 min (256 k-points) on 16 vCPUs, summing to 26 min.", "r²SCAN single point with band energies (4 atoms, 5,400 k-points, bands at 525 k-points, spin-polarised): 35 s on 16 vCPUs (Intel Xeon).", "Together these used 20 vCPU-hours."]}}